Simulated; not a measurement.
{"step": "Ir(C2H4)(Cp)* → Ir(C2H4)* + (Cp)*", "abbreviations": {"Cp": "cyclopentadienyl, C5H5"}, "face": "IrSi(011)", "about": "Part of a network of reactions for the thermal atomic layer deposition of IrSi on itself. The slab was cut from the crystal at rev-vdW-DF2's lattice (a = 5.556, b = 3.295, c = 6.265 Å), and is 7.4 Å thick, with its lowest 50% of atoms held and Si outermost. In rev-vdW-DF2 it had the lowest surface energy, by only 1 to 3%, of 38 endings of 9 low-index faces that aren't polar, each in its smallest cell, at chemical potentials midway between those of the film's equilibria with its two neighbouring solids. In rev-vdW-DF2's tests of this slab with Cl, CO and an adatom, a finer k-mesh than the energies' moved an energy of adsorption by up to 0.03 eV (1.6%), and more held layers by 0.07 eV (4.1%), where the percentages are of those energies' mean size.", "method": "Plane-wave PAW DFT in our DFT code. rev-vdW-DF2 made the structures and vibrations, from starts that learned potentials proposed, and r²SCAN+rVV10, optB88-vdW and RPBE are single points on those structures. optB88-vdW is close kin to rev-vdW-DF2, so their agreement shows little, and RPBE has no dispersion, so it binds large fragments too weakly. A star marks what is adsorbed. Each fragment is alone in its cell on a clean face, where a film that grows is crowded and rough. Energies are electronic, with no zero-point energy unless they say so. The slab is Ir48Si48, with its lowest 48 atoms held, in a cell of 1.57 nm² by 25 Å, with a dipole correction. Its k-mesh is 2×2 shifted for structures and 2×2 shifted for energies, which are extrapolated from a Gaussian smearing of 0.2 eV. Each energy had a search for lower electronic states. rev-vdW-DF2's also tested for a magnet, and the other methods have spin only where it found one. Wavenumbers are with the slab held still, so by the reduced mass the stretch of a bond to one of its atoms is too low, by up to about half where that atom is much the lighter. Reactants and products are each at their lowest found, and apart, from runs that aren't among those timed here. Atoms count as bonded within 1.22 times the sum of their covalent radii plus 0.1 Å, and hollows of different stacking aren't told apart.", "search": "The learned potential PET-MAD began 32 scans, and refined the lowest, which it also tried at 24 other places. Another learned potential climbed from 32 copies of the lowest tops. DFT tried 3 of the lowest paths, and a lower one may exist. Moves between sites and conformers are taken to be faster than the step. One calculator jumped between all these structures, which is the likely cause of any warning on its trajectory's energy.", "known_errors": ["Against 15 barriers of small molecules on Ru, Rh, Ir and NiAl, derived from measurements (three are those of functionals that match molecular beams, one of them RPBE), the mean absolute error was 0.41 eV (46% of the mean size) in rev-vdW-DF2, 0.50 (55%) in r²SCAN+rVV10, 0.35 (39%) in optB88-vdW and 0.16 (18%) in RPBE. On average rev-vdW-DF2 put the 7 from the gas 0.56 eV (77%) too low, the 5 splittings on the surface 0.29 eV (31%) too low and the 3 recombinations 0.28 eV (22%) too high. In rev-vdW-DF2, 29 differences between them of over 0.2 eV (0.87 on average) were 58% off, and 86% had the right sign. So rev-vdW-DF2 missed our pass mark (0.2 eV and 25%, with differences under 50% off and 85% right in sign). RPBE met it. Trends between faces are barely tested. No measured case had a halogen, a precursor or a large ligand, or was on Mo or a silicide.", "In all 26 whole reactions that were checked against tabulated enthalpies (of metal halides, carbonyls and RuO₄), all four methods put the way from the gaseous precursor to the film too far uphill, by a mean 1.6 to 1.9 eV a molecule (47% to 57% of the mean size). Their spread doesn't show this error, and how it's shared among the steps is unknown.", "A random 162 steps were searched again on PET-MAD alone, about three times as hard and from another seed. In rev-vdW-DF2 its top was over 0.1 eV lower (about 14% of a typical barrier) in 24, and that much higher in 11. Only 10 of the lower ones were converged saddles that lead to the products, and those were at most 0.5 eV lower.", "As a test of the program alone, VASP made r²SCAN+rVV10 single points on the same structures for 1099 steps of smaller fragments without spin. Its barriers differed from our DFT code's by a mean 0.004 eV (0.6% of their mean size), and by at most 0.03."], "outcome": "The top is a saddle that was converged on DFT's forces, with a negative curvature along its mode. DFT relaxations from its two sides gave the structures before and after it. Those could stop at 0.05 eV/Å, so either may be a shelf and no true minimum.", "top_above_the_reactants_eV": {"rev-vdW-DF2": 0.36, "r²SCAN+rVV10": 0.56, "optB88-vdW": 0.24, "RPBE": 0.55, "range": "0.32 eV, 75% of their mean size (0.32 eV without RPBE)"}, "reaction_energy_eV": {"rev-vdW-DF2": -0.2, "r²SCAN+rVV10": -0.17, "optB88-vdW": -0.19, "RPBE": -0.16, "range": "0.04 eV, 22% of their mean size (0.03 eV without RPBE)", "signs": "agree"}, "rates": {"about": "By transition-state theory, at kT/h over the highest in free energy of the top and the two sides, with no tunnelling, diffusion or count of equivalent paths. Where two fragments meet, a constant is per site, and is to be multiplied by both coverages. The adsorbate's atoms vibrate harmonically on a rigid slab, with imaginary modes and those under 50 cm⁻¹ raised to that, which understates the entropy of what is loosely bound.", "°C": [200, 300, 400], "forward": {"rev-vdW-DF2_zero_point_change_to_the_top_eV": -0.07, "rev-vdW-DF2_prefactor_over_the_top_at_300_°C_per_s": "2.5e+12", "log10_rate_constant_per_s": {"rev-vdW-DF2": [9.3, 9.9, 10.3], "r²SCAN+rVV10": [7.1, 8.1, 8.8], "optB88-vdW": [10.5, 10.9, 11.2], "RPBE": [7.3, 8.2, 8.9], "range": [3.4, 2.8, 2.4], "range_without_RPBE": [3.4, 2.8, 2.4]}}, "backward": {"rev-vdW-DF2_zero_point_change_to_the_top_eV": -0.02, "rev-vdW-DF2_prefactor_over_the_top_at_300_°C_per_s": "8.7e+12", "log10_rate_constant_per_s": {"rev-vdW-DF2": [7.2, 8.2, 9.0], "r²SCAN+rVV10": [5.3, 6.7, 7.6], "optB88-vdW": [8.5, 9.3, 9.9], "RPBE": [5.5, 6.9, 7.8], "range": [3.2, 2.6, 2.3], "range_without_RPBE": [3.2, 2.6, 2.3]}}}, "in_rev-vdW-DF2": {"apart": {"Ir(C2H4)(Cp)*": "Ir to 2 Ir and 2 Si", "Ir(C2H4)*": "Ir to 4 Ir and 2 Si", "(Cp)*": "C to 1 Ir; C to 1 Si (×2)"}, "along_the_path": {"before": {"eV_against_the_top_on_the_structures_mesh": -0.27, "parting_Ir1–C14_Å": 2.17, "bonded": "Ir to 4 Ir and 2 Si; C to 1 Si; C to 1 Ir"}, "top": {"eV_against_the_top_on_the_structures_mesh": 0.0, "parting_Ir1–C14_Å": 2.52, "bonded": "Ir to 4 Ir and 2 Si; C to 1 Si"}, "after": {"eV_against_the_top_on_the_structures_mesh": -0.25, "parting_Ir1–C14_Å": 3.63, "bonded": "Ir to 4 Ir and 2 Si; C to 1 Si"}}, "at_the_top": {"bonds_to_the_slab_Å": {"Ir1–Si(s)": [2.29, 2.54], "Ir1–Ir(s)": [2.71, 2.77, 2.82, 2.94], "C8–Si(s)": [1.99]}, "own_bonds_Å": {"Ir1–C2": 2.2, "Ir1–C5": 2.18, "C2–C5": 1.42, "C8–C10": 1.47, "C10–C12": 1.37, "C12–C14": 1.46, "C8–C16": 1.48, "C14–C16": 1.41}, "bader_charge_e": -0.94, "bader_charges_e": {"Ir1": -0.37, "C2": -0.12, "C5": -0.1, "C8": -0.51, "C10": -0.03, "C12": -0.04, "C14": -0.09, "C16": -0.06}, "work_function_eV": {"clean": 4.95, "with_it": 4.38}, "d_band_centre_of_the_bonded_atoms_when_clean_eV": -2.11, "largest_move_of_a_slab_atom_Å": 0.42, "wavenumbers_cm-1": "111i 70 80 92 125 127 135 146 164 184 197 253 371 462 555 608 630 699 737 786 787 790 813 857 870 891 921 932 953 975 1003 1044 1094 1178 1186 1206 1265 1344 1374 1414 1472 1483 2993 3008 3020 3078 3092 3110 3113 3116 3134", "structure_Å": "Ir1 0.00 0.00 0.93; C2 -1.44 -0.26 2.57; H3 -1.32 0.52 3.33; H4 -2.45 -0.36 2.20; C5 -0.56 -1.37 2.53; H6 0.23 -1.47 3.28; H7 -0.92 -2.32 2.14; C8 3.74 1.77 2.10; H9 4.40 2.58 2.44; C10 3.78 0.48 2.81; H11 4.70 -0.07 3.01; C12 2.51 0.07 3.10; H13 2.25 -0.85 3.60; C14 1.56 1.06 2.60; H15 0.56 1.24 3.00; C16 2.30 2.09 2.01; H17 1.91 3.08 1.75; Si(s) -0.13 0.15 -1.61; Ir(s) 1.87 1.27 -0.67; Ir(s) -2.41 -0.19 -0.75; Ir(s) -0.44 -2.15 -0.66; Ir(s) -0.73 2.34 -0.46; Si(s) 1.88 -1.14 0.30; Si(s) 4.20 1.61 0.16"}}, "run_times": ["a search for a fragment's poses with the learned potential PET-MAD (113 atoms): 750 s on 16 vCPUs (AMD EPYC).", "a search for a step's saddles with the learned potential PET-MAD (113 atoms): 1,795 s on 16 vCPUs (AMD EPYC).", "rev-vdW-DF2 search for a saddle and its ends in our DFT code, with the learned potential PET-MAD choosing the steps, 2 runs (113 atoms): 1,051 to 2,359 s each on 16 vCPUs (AMD EPYC).", "rev-vdW-DF2 relaxation of a slab in our DFT code (96 atoms): 55 s on 16 vCPUs (AMD EPYC).", "rev-vdW-DF2 single point on a slab in our DFT code, with a search for lower electronic states, 3 runs (96 to 113 atoms): 29 to 288 s each on 16 vCPUs (AMD EPYC).", "r²SCAN+rVV10 single point on a slab in our DFT code, with a search for lower electronic states, 2 runs (96 to 113 atoms): 116 to 197 s each on 16 vCPUs (AMD EPYC).", "optB88-vdW single point on a slab in our DFT code, with a search for lower electronic states, 2 runs (96 to 113 atoms): 31 to 47 s each on 16 vCPUs (AMD EPYC).", "RPBE single point on a slab in our DFT code, with a search for lower electronic states, 2 runs (96 to 113 atoms): 21 to 46 s each on 16 vCPUs (AMD EPYC).", "searches for saddles and their ends with a learned potential, and not DFT (113 atoms): 35 s on one shared H100.", "rev-vdW-DF2 force constants of an adsorbate by finite differences in our DFT code, 3 runs (113 atoms): 751 to 1,054 s each on 16 vCPUs (AMD EPYC)."]}